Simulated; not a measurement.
{"formula": "BaGe3Se4", "space_group": "Pm", "property": "refractive index and optical absorption", "method": {"name": "r²SCAN+rVV10 by independent particles, moved to HSE06's gap, without excitons, local fields, phonons or spin–orbit coupling", "program": "dft", "known_error": "In our tests on 54 crystals with direct gaps over 1.2 eV, it missed the refractive index measured below the gap by 3% on average, while Abbe numbers were about a quarter too high, and absorption near the edge was often only half the measured."}, "notes": ["The onsets share the error of HSE06's gap. In our tests on 150 semiconductors to which it gave 1 to 4 eV, HSE06 missed the measured gap by 0.3 eV on average, and was up to about 1 eV too narrow in ionic ones.", "Coordinates of k are in the reciprocal axes of the conventional cell."], "caution": "The crystal's structure or ground state is in some doubt; see the notes after the results.", "structure": {"cell": {"a": 4.53, "b": 4.014, "c": 11.561, "beta": 89.14}, "sites": [["Ba", "1a", 0, 0, 0], ["Ge", "1a", 0.2051, 0, 0.4902], ["Ge", "1b", 0.5513, 0.5, 0.2983], ["Ge", "1b", 0.8157, 0.5, 0.7665], ["Se", "1a", 0.4659, 0, 0.7715], ["Se", "1a", 0.9234, 0, 0.2956], ["Se", "1b", 0.4973, 0.5, 0.0871], ["Se", "1b", 0.874, 0.5, 0.5562]], "relaxed_in": "r²SCAN+rVV10", "starting_structure": "a calculated one from the Open Quantum Materials Database"}, "values": {"refractive_index_at_long_wavelengths": 3.29, "electronic_permittivity": 10.8, "refractive_index_at_589_nm": 3.76, "refractive_index_at_589_nm_by_polarisation": {"at 17° from a": 3.34, "at 18° from c": 3.64, "along b": 4.27}, "birefringence_at_long_wavelengths": 0.387, "birefringence_at_589_nm": 0.927, "abbe_number": null, "onset_of_direct_absorption_at_1_per_μm_eV": 1.11, "onset_above_band_gap_eV": 0.09, "onset_of_direct_absorption_at_10_per_μm_eV": 1.85, "direct_absorption_at_589_nm_per_μm": 13, "efficiency_of_an_ideal_solar_cell_0.5_μm_thick_by_direct_absorption_percent": 29.3}, "ground_state": {"method": "r²SCAN+rVV10", "program": "dft", "energy_above_hull_meV_per_atom": 107, "magnetic_order": "none"}, "notes_on_the_results": {"notes": ["Every transition is moved up by 0.26 eV, which makes the least direct gap 1.02 eV, as in HSE06. That is also its band gap.", "The transition across r²SCAN+rVV10's least direct gap, at the zone-boundary point k = (0.5, 0, 0), is weak: its Kane energy 2|p|²/m is 0.86 eV, as a mean over polarisations. The first transition at that point whose mean Kane energy is 1 eV or more lies 1.22 eV higher.", "Some polarisation reaches 1 per μm at 1.04 eV, and at 1.22 eV all of them do, a spread of 0.18 eV. The first polarisation lies at 13° from a and the last along b, 90° apart.", "Up to 8 eV, the mean ε₂, smoothed by 0.1 eV, has a peak of 13 at 4.2 eV.", "Light of 589 nm lies above the direct gap, so the index there is the real part of a complex one, which we haven't tested and which can change fast with the wavelength. The mean index doesn't rise from 656 nm to 486, where it is 3.92 and 3.75, so it has no Abbe number.", "Sunlight (AM1.5G) offers 47.0 mA/cm² above the band gap of 1.02 eV, of which a film 500 nm thick on a mirror, with no reflection at its front, absorbs 43.6. With only the radiative loss of a perfect absorber with that gap, a film's efficiency would be 29.3%.", "The remaining notes are on the crystal's structure and ground state.", "At its size, the gap in r²SCAN+rVV10 is typically 20 to 40% too narrow, by our tests, and can be under half the real one."]}, "run_times": {"this_property": ["HSE06 single point with band energies (8 atoms, 72 k-points, bands at 3 k-points): 28 s on 16 vCPUs (AMD EPYC).", "r²SCAN+rVV10 single point with independent-particle optics (8 atoms, 168 k-points, 102 bands, k·p interpolation between the k-points): 89 s on 4 vCPUs (AMD EPYC).", "r²SCAN+rVV10 single point with independent-particle optics (8 atoms, 168 k-points, 1 k-point for the optics, 18 empty bands): 56 s on 4 vCPUs (AMD EPYC).", "Together these used 17 vCPU-minutes."]}}